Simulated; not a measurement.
{"formula": "Be2Ge2As3P", "space_group": "C2", "property": "doping limits", "method": {"name": "r²SCAN supercells of the charged native defects, at one k-point, corrected for their size, and set against HSE06's band edges", "program": "VASP 6.6.1, with our DFT code for the band edges and the permittivity, and pydefect 0.10.1 for the correction", "known_error": "Where two crystals' limits differed by 0.75 eV or more, the one with the lower value had reached the higher measured carrier density in 26 of 26 p-type pairs, mostly against three oxides, and 36 of 47 n-type ones, and in wide gaps the limits can be too hopeful by 0.7 eV or more."}, "notes": ["The limits are from vacancies of Be, Ge, As and P; interstitial Be, Ge, As and P; the antisites P on Be, P on Ge, As on Be, As on Ge, Be on P, Be on As, Ge on Be, Be on Ge, Ge on P and Ge on As. Net charges are in brackets, with any spin. With its electrons paired, each is taken at its usual charges, or, if it has none, at growing charges of both signs, up to one that is too great for it, and beyond 4 only as far as its ions' full charges lead. Unpaired electrons are tried where one of those states has a level for them. A listed state needn't be the defect's stable one anywhere in the gap, and at a high charge may include carriers that the host traps beside it. The supercell has 48 atoms, and its images lie 10.0 Å apart. There, at one mean-value k-point, away from Γ, VASP relaxed 127 defect structures with PBEsol, and then, with r²SCAN, each defect's best at each charge that it held. A relaxation stops, often at its first step in the second functional, once it is predicted to gain under 4 meV more in the first or 8 meV in the second, and that gain is counted. One that runs out of steps may have up to 50 meV left. The size correction (after Kumagai and Oba) uses a static permittivity of 11.7 to 12.0 by axis.", "A limit is the Fermi level at which the first of these native defects costs nothing, and says nothing of whether a dopant dissolves or is shallow."], "values": {"host_band_gap_eV": 1.33, "p_type_limit_above_valence_band_eV": -0.34, "n_type_limit_below_conduction_band_eV": 0.11, "growth_for_these_limits": "the best for each doping"}, "structure": {"cell": {"a": 11.984, "b": 5.35, "c": 5.342, "beta": 116.46}, "sites": [["Be", "4c", 0.1216, 0, 0.8631], ["Ge", "4c", 0.1235, 0.4864, 0.379], ["As", "2a", 0, 0.7696, 0], ["As", "4c", 0.2501, 0.2428, 0.2199], ["P", "2b", 0, 0.2189, 0.5]], "relaxed_in": "r²SCAN", "starting_structure": "a calculated one from the Open Quantum Materials Database"}, "ground_state": {"method": "r²SCAN", "program": "our DFT code", "energy_above_hull_meV_per_atom": 3, "magnetic_order": "none"}, "notes_on_the_results": {"notes": ["Aligned by the mean electrostatic potential, HSE06's valence-band top lies 0.21 eV below r²SCAN's, and its conduction-band bottom 0.18 eV above r²SCAN's, whose gap is 0.94 eV with the supercell's settings. The chemical potentials are bounded by the crystal's competing phases, calculated in our DFT code with r²SCAN at 0 K. Any lower form of its own formula is ignored. These energies put the crystal 3 meV per atom above its competing phases of other formulas, which is within the functional's error, so it is taken as level with them, which narrows the chemical potentials' range or fixes them.", "p-type limit: −0.34 eV, counted from the valence-band top into the gap, and so inside the band. Only with the Fermi level there would Ge on Be (2+) cost nothing. This is with chemical potentials, counted from the elements at 0 K, of −0.23 eV for Be, −0.16 eV for Ge, −0.29 eV for As and −0.49 eV for P, in equilibrium with solid BeGeAs₂ from the Materials Project, solid BeGeP₂ from the Materials Project, solid Be₃P₂ (structure by analogy) and solid BeP₂ from the Materials Project. The limit depends on how stable solid Be₃P₂ really is, for which only a predicted structure was used.", "In that growth, with the Fermi level at the valence-band top, the formation energies, in the order in which the donors would pin it, are 0.68 eV for Ge on Be (2+), 0.58 eV for As on Ge (+), 0.66 eV for P on Ge (+), 2.30 eV for As on Be (3+), 2.37 eV for P on Be (3+), 1.86 eV for interstitial Be (2+), 2.25 eV for As on Be (2+, spin 1/2), 2.54 eV for P on Be (2+, spin 1/2), 4.61 eV for interstitial P (3+), 4.64 eV for interstitial As (3+), 3.40 eV for interstitial Ge (2+), 1.73 eV for the As vacancy (+), 1.84 eV for the P vacancy (+), 4.21 eV for interstitial P (2+, spin 1/2), 4.43 eV for interstitial As (2+, spin 1/2), 2.25 eV for Be on P (+), 2.36 eV for Be on As (+), 2.37 eV for interstitial Be (+, spin 1/2), 2.61 eV for As on Be (+), 3.07 eV for P on Be (+), 3.46 eV for interstitial P (+), 3.97 eV for interstitial As (+) and 4.42 eV for interstitial Ge (+, spin 1/2). Where a defect costs more at a greater charge, by these energies it never takes that charge with the Fermi level in the gap. Ge on Be (2+) has 1 P at 2.33 Å and 3 As at 2.41 Å, where Be had 1 P at 2.18 Å and 3 As at 2.26 Å.", "n-type limit: 0.11 eV, counted from the conduction-band bottom into the gap. With the Fermi level there, Be on Ge (2−) costs nothing. By HSE06's edges that is too near the edge to tell whether n-type doping is hindered. This is with chemical potentials, counted from the elements at 0 K, of −0.78 eV for Be, −0.05 eV for Ge, −0.07 eV for As and −0.26 eV for P, in equilibrium with solid BeGeAs₂ from the Materials Project, solid BeGeP₂ from the Materials Project, solid GeAs₂ from the Materials Project and solid GeAs from the Materials Project.", "In that growth, with the Fermi level at the conduction-band bottom, the formation energies, in the order in which the acceptors would pin it, are −0.21 eV for Be on Ge (2−), 0.44 eV for the Be vacancy (2−), 0.45 eV for Ge on As (−), 0.46 eV for Ge on P (−), 2.62 eV for the Ge vacancy (4−), 2.29 eV for the Ge vacancy (3−, spin 1/2), 2.27 eV for the Ge vacancy (2−, spin 1), 3.97 eV for Be on P (3−), 4.07 eV for Be on As (3−), 4.36 eV for interstitial As (3−), 3.02 eV for Be on P (2−, spin 1/2), 3.11 eV for Be on As (2−, spin 1/2), 1.69 eV for the P vacancy (−), 1.78 eV for the As vacancy (−), 6.11 eV for interstitial P (3−), 4.35 eV for interstitial As (2−, spin 1/2), 2.61 eV for the Ge vacancy (−, spin 3/2), 2.95 eV for Be on P (−), 3.04 eV for Be on As (−, spin 1), 3.24 eV for interstitial P (−) and 3.68 eV for interstitial As (−). Where a defect costs more at a greater charge, by these energies it never takes that charge with the Fermi level in the gap. Be on Ge (2−) has 1 P at 2.18 Å and 3 As at 2.27 Å, where Ge had 1 P at 2.35 Å and 3 As at 2.43 Å.", "The P vacancy (3+), the P vacancy (2+), the As vacancy (3+), the As vacancy (2+), interstitial Ge (4+), interstitial Ge (3+), Be on P (3+), Be on P (2+), Be on As (3+) and Be on As (2+) are left out, since each doesn't hold that charge here, and takes electrons from the valence band or from distant atoms. The P vacancy (3−), the P vacancy (2−), the As vacancy (3−), the As vacancy (2−) and interstitial P (2−) are left out, since each doesn't hold that charge here, and gives electrons to the conduction band or to distant atoms. Whether a defect holds a charge was tested only in PBEsol or r²SCAN, so a state that is left out might be held with the Fermi level between r²SCAN's band edge and HSE06's. Both limits lie beyond r²SCAN's own band edges, so such a state could pin the Fermi level sooner. A hole or an electron in a wide orbital that is made of a band's own states is taken to move with that band's edge from r²SCAN to HSE06. The formation energies above include that change, which is 0.18 eV for interstitial Ge (+, spin 1/2), 0.36 eV for Be on P (3−) and 0.36 eV for Be on As (3−).", "The remaining notes are on the crystal's structure and ground state.", "At its size, the gap in r²SCAN is typically 20 to 40% too narrow, by our tests, and can be under half the real one."]}, "run_times": {"this_property": ["Our DFT code, r²SCAN single point (8 atoms, 60 k-points): 11 s on 4 vCPUs (AMD EPYC).", "Our DFT code, HSE06 single point with band energies (8 atoms, 5×5×5 k-mesh, bands at 3 k-points): 99 s on 16 vCPUs (AMD EPYC).", "Our DFT code, r²SCAN single point with band energies (8 atoms, 135 k-points, bands at 4 k-points): 16 s on 4 vCPUs (AMD EPYC).", "Our DFT code, r²SCAN DFPT Γ-point phonons, permittivity and Born charges with their ground state (8 atoms, 128 k-points, 432-point k-mesh for the density and further k-points of its own for the field's response): 1.8 min on 16 vCPUs (AMD EPYC).", "pydefect, finite-size charge corrections, 175 runs: 2 to 4 s each on 4 vCPUs, summing to 7.3 min.", "Its runs, timed or not, include those on the perfect crystal, and any on an element, but not those behind its hull of competing phases."]}}